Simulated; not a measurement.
{"conductor": "Mo3Al (A15)", "space_group": "Pm-3n (223)", "shape": "a free-standing (100) film with both faces ending in Al and Mo", "atoms_in_the_bare_cut's_repeat": "Al6Mo17", "nominal_thickness_nm_at_r²SCAN's_lattice": 1.42, "series": ["The (100) films of Mo3Al (A15) with both faces ending in Al and Mo"], "about": "The ballistic conductance counts the channels that are open along the current, with the atoms at rest. It's the most that this perfect periodic structure could pass, with ideal contacts, and isn't a resistivity: a real line conducts far less once it's longer than a mean free path, and roughness can scatter its surface's states most.", "method": "Plane-wave PAW DFT in VASP, in r²SCAN, PBEsol, RPBE and PBEsol+SOC, at 450 eV, with the datasets Al and Mo_pv, about 15 Å of vacuum and no dipole correction. The structure is r²SCAN's, and in PBEsol and RPBE it's scaled evenly to that method's own bulk volume, without being relaxed again. PBEsol+SOC adds spin–orbit coupling to PBEsol's converged potential, without further self-consistency. The self-consistent run, which gives the work function, has a Gaussian smearing of 0.06 eV, and k-points that span 60 Å or more. In its fixed potential we took the bands and their slopes at 55 k-points in r²SCAN. Our own script then continued each level linearly across its cell of that mesh, found the chemical potential at 300 K, and averaged the number of open channels over the electrons' energies. The bulk's values are calculated likewise, along the same direction. The nominal thickness is that of a layer that holds the conductor's atoms at the bulk's mean volume for an atom. The excess energy is at 0 K, over as much of the bulk crystal as its atoms make, with the rest as Al metal. That is a lower bound, as the conductor may form a richer compound before it can stand beside that element. 1 fΩ m² is 10⁻¹⁵ Ω m², and one quantum is 77.5 µS.", "structure_found_by": "It's a flat cut through the crystal. It keeps r²SCAN's bulk lattice along its plane, in the shortest repeat. PBEsol relaxed all its atoms, both as cut and from a shaken start with no symmetry. The shaken one ended no lower, to within 8 meV, so r²SCAN then relaxed the other. Longer repeats and other packings weren't searched, so it needn't be the lowest form, and a real film might reconstruct or break up. r²SCAN's relaxation has 0.1 eV of smearing, and k-points that span 40 Å or more. With those it also tried a start with parallel moments and one with mixed signs. No moment of 0.1 μB stayed that lowers the cell by 3 meV, so the final runs start with no spin.", "tests": "Our sums gave free electrons' exact conductance within 1% in one, two and three dimensions, but they can miscount at a node or a small gap, usually upwards, unless the mesh there is very fine. Several metals' bulk conductances are within about 1% of those that a second code, our DFT code, gave by another method, and CoSi's and CuAl2's within 3%. A finer mesh moved most tested bulks' by at most about 1%. In seven films, of Cu, Ru, Mo, NiAl, MoP, CoSi and NbAs, a cutoff of 600 eV, 5 Å more vacuum, denser k-points or a finer mesh for the bands moved r²SCAN's conductance by at most 1.1%, its excess energy by 0.4% and its work function by 0.03 eV (0.7%). ", "lab_check": "The conductance hasn't been checked against measurements. The work functions missed our check, on 24 clean faces of ten elements, in films of 1.5 nm or more, against Derry, Kern and Worth's recommended values (as arXiv:1902.07811 quotes them). On average r²SCAN's were 0.28 eV (5.9%) off, PBEsol's 0.20 eV (4.2%) and RPBE's 0.41 eV (8.7%), mostly too low, where our mark was 5%. Their changes between faces were 38 to 43% off, against a mark of 35%, though about 89% had the right sign.", "results": {"r²SCAN": {"ballistic_conductance_along": {"[010]": {"in_quanta_of_2e2_over_h_per_nm_of_width": 9.42, "per_area_of_the_cross_section_per_fOhm_m2": 0.513, "the_bulk's_per_fOhm_m2": 0.575, "over_the_bulk's": 0.891, "quanta_with_the_chemical_potential_shifted_by_eV": {"-0.2": 9.22, "-0.1": 10.1, "+0.1": 10.5, "+0.2": 11.3}}, "[001]": {"in_quanta_of_2e2_over_h_per_nm_of_width": 9.42, "per_area_of_the_cross_section_per_fOhm_m2": 0.513, "the_bulk's_per_fOhm_m2": 0.575, "over_the_bulk's": 0.891, "quanta_with_the_chemical_potential_shifted_by_eV": {"-0.2": 9.22, "-0.1": 10.1, "+0.1": 10.5, "+0.2": 11.3}}}, "density_of_states_at_the_chemical_potential_per_eV_and_atom_of_the_conductor": 0.525, "the_bulk's_density_of_states": 0.425, "work_function_eV": 4.66, "excess_energy_eV_per_atom": 0.363, "excess_energy_per_nominal_surface_J_m2": 2.73}, "PBEsol": {"lengths_scaled_by": 0.9939, "ballistic_conductance_along": {"[010]": {"in_quanta_of_2e2_over_h_per_nm_of_width": 9.51, "per_area_of_the_cross_section_per_fOhm_m2": 0.521, "the_bulk's_per_fOhm_m2": 0.556, "over_the_bulk's": 0.936, "quanta_with_the_chemical_potential_shifted_by_eV": {"-0.2": 9.59, "-0.1": 10.1, "+0.1": 10.3, "+0.2": 11.3}}, "[001]": {"in_quanta_of_2e2_over_h_per_nm_of_width": 9.51, "per_area_of_the_cross_section_per_fOhm_m2": 0.521, "the_bulk's_per_fOhm_m2": 0.556, "over_the_bulk's": 0.936, "quanta_with_the_chemical_potential_shifted_by_eV": {"-0.2": 9.59, "-0.1": 10.1, "+0.1": 10.3, "+0.2": 11.3}}}, "density_of_states_at_the_chemical_potential_per_eV_and_atom_of_the_conductor": 0.591, "the_bulk's_density_of_states": 0.406, "work_function_eV": 4.71, "excess_energy_eV_per_atom": 0.372, "excess_energy_per_nominal_surface_J_m2": 2.83}, "RPBE": {"lengths_scaled_by": 1.0081, "ballistic_conductance_along": {"[010]": {"in_quanta_of_2e2_over_h_per_nm_of_width": 9.63, "per_area_of_the_cross_section_per_fOhm_m2": 0.52, "the_bulk's_per_fOhm_m2": 0.564, "over_the_bulk's": 0.923, "quanta_with_the_chemical_potential_shifted_by_eV": {"-0.2": 9.01, "-0.1": 10.1, "+0.1": 10.5, "+0.2": 11.2}}, "[001]": {"in_quanta_of_2e2_over_h_per_nm_of_width": 9.63, "per_area_of_the_cross_section_per_fOhm_m2": 0.52, "the_bulk's_per_fOhm_m2": 0.564, "over_the_bulk's": 0.923, "quanta_with_the_chemical_potential_shifted_by_eV": {"-0.2": 9.01, "-0.1": 10.1, "+0.1": 10.5, "+0.2": 11.2}}}, "density_of_states_at_the_chemical_potential_per_eV_and_atom_of_the_conductor": 0.601, "the_bulk's_density_of_states": 0.461, "work_function_eV": 4.48, "excess_energy_eV_per_atom": 0.321, "excess_energy_per_nominal_surface_J_m2": 2.37}, "PBEsol+SOC": {"lengths_scaled_by": 0.9939, "ballistic_conductance_along": {"[010]": {"in_quanta_of_2e2_over_h_per_nm_of_width": 9.49, "per_area_of_the_cross_section_per_fOhm_m2": 0.52, "the_bulk's_per_fOhm_m2": 0.554, "over_the_bulk's": 0.939, "quanta_with_the_chemical_potential_shifted_by_eV": {"-0.2": 9.3, "-0.1": 9.98, "+0.1": 10.2, "+0.2": 11.3}}, "[001]": {"in_quanta_of_2e2_over_h_per_nm_of_width": 9.49, "per_area_of_the_cross_section_per_fOhm_m2": 0.52, "the_bulk's_per_fOhm_m2": 0.554, "over_the_bulk's": 0.939, "quanta_with_the_chemical_potential_shifted_by_eV": {"-0.2": 9.3, "-0.1": 9.98, "+0.1": 10.2, "+0.2": 11.3}}}, "density_of_states_at_the_chemical_potential_per_eV_and_atom_of_the_conductor": 0.589, "the_bulk's_density_of_states": 0.406}}, "agreement_on_the_conductance_per_area": {"[010]": {"range_across_methods_as_percent_of_their_mean": 2, "it_is": "below the bulk's in every method"}, "[001]": {"range_across_methods_as_percent_of_their_mean": 2, "it_is": "below the bulk's in every method"}}, "inside_the_film": {"about": "In r²SCAN.", "layers": 11, "spacings_of_the_top_layers_in_the_bulk_and_here_A": [[1.238, 1.021], [1.238, 1.373], [1.238, 1.189]]}, "structure_in_r²SCAN": {"repeat_A": [[4.9501, 0.0, 0.0], [0.0, 4.9501, 0.0]], "currents'_directions": {"[010]": [1.0, 0.0, 0.0], "[001]": [0.0, 1.0, 0.0]}, "atoms_A": [["Mo", 1.262, 0.0, 7.704], ["Mo", 3.688, 0.0, 7.704], ["Al", 2.475, 2.475, 7.446], ["Mo", 0.0, 2.475, 8.638], ["Mo", 2.475, 3.703, 10.0], ["Mo", 2.475, 1.247, 10.0], ["Al", 0.0, 0.0, 10.033], ["Mo", 0.0, 2.475, 11.201], ["Mo", 1.242, 0.0, 12.473], ["Mo", 3.709, 0.0, 12.473], ["Al", 2.475, 2.475, 12.457], ["Mo", 0.0, 2.475, 13.7], ["Mo", 2.475, 3.717, 14.927], ["Mo", 2.475, 1.234, 14.927], ["Al", 0.0, 0.0, 14.943], ["Mo", 0.0, 2.475, 16.199], ["Mo", 1.228, 0.0, 17.4], ["Mo", 3.723, 0.0, 17.4], ["Al", 2.475, 2.475, 17.367], ["Mo", 0.0, 2.475, 18.762], ["Mo", 2.475, 3.737, 19.696], ["Mo", 2.475, 1.213, 19.696], ["Al", 0.0, 0.0, 19.954]]}, "run_times": ["r²SCAN relaxation of a bulk crystal, in VASP, 4 runs (1 to 8 atoms): 12 to 125 s each on 16 vCPUs (AMD EPYC).", "r²SCAN bands of a bulk crystal, in VASP (8 atoms): 304 s on 32 vCPUs (AMD EPYC).", "PBEsol relaxation of a bulk crystal, in VASP, 4 runs (1 to 8 atoms): 6 to 59 s each on 16 vCPUs (AMD EPYC, Intel Xeon).", "PBEsol bands of a bulk crystal, in VASP (8 atoms): 100 s on 32 vCPUs (AMD EPYC).", "RPBE relaxation of a bulk crystal, in VASP, 4 runs (1 to 8 atoms): 6 to 46 s each on 16 vCPUs (AMD EPYC, Intel Xeon).", "RPBE bands of a bulk crystal, in VASP (8 atoms): 127 s on 32 vCPUs (Intel Xeon).", "PBEsol bands with spin–orbit coupling of a bulk crystal, in VASP (8 atoms): 457 s on 32 vCPUs (Intel Xeon).", "PBEsol relaxation of a film, in VASP, 2 runs (23 atoms): 652 to 1,273 s each on 32 vCPUs (AMD EPYC, Intel Xeon).", "r²SCAN relaxation of a film, in VASP (23 atoms): 626 s on 32 vCPUs (AMD EPYC).", "r²SCAN single point of a film, in VASP, 2 runs (23 atoms): 1,546 to 3,948 s each on 32 vCPUs (AMD EPYC).", "r²SCAN bands of a film, in VASP (23 atoms): 1,449 s on 32 vCPUs (Intel Xeon).", "r²SCAN single point of a bulk crystal, in VASP, 2 runs (1 to 8 atoms): 20 to 299 s each on 16 vCPUs (AMD EPYC).", "PBEsol bands of a film, in VASP (23 atoms): 662 s on 32 vCPUs (AMD EPYC).", "PBEsol single point of a bulk crystal, in VASP, 2 runs (1 to 8 atoms): 5 to 150 s each on 16 vCPUs (AMD EPYC, Intel Xeon).", "RPBE bands of a film, in VASP (23 atoms): 623 s on 32 vCPUs (AMD EPYC).", "RPBE single point of a bulk crystal, in VASP, 2 runs (1 to 8 atoms): 37 to 211 s each on 16 vCPUs (AMD EPYC).", "PBEsol bands with spin–orbit coupling of a film, in VASP (23 atoms): 2,468 s on 32 vCPUs (Intel Xeon)."]}